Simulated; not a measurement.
{"fragment": "CH2CHCH", "formula": "C3H4", "face": "C54-TiSi₂(131)", "about": "Part of a network of reactions for the thermal atomic layer deposition of TiSi2 on itself. The slab was cut from the crystal at rev-vdW-DF2's lattice (a = 4.805, b = 8.267, c = 8.541 Å), and is 7.5 Å thick, with its lowest 50% of atoms held and Si and Ti outermost. In rev-vdW-DF2 its surface energy is 10% above that of the lowest face that was tried, (111), at chemical potentials midway between those of the film's equilibria with its two neighbouring solids. In rev-vdW-DF2's tests of this slab with Cl, CO and an adatom, a finer k-mesh than the energies' moved an energy of adsorption by up to 0.01 eV (0.8%), a wider cell (where the site was the same) by 0.008 eV (0.5%), and more held layers by 0.01 eV (0.7%), where the percentages are of those energies' mean size. By rev-vdW-DF2's static energies this ending would take up more Si even at the film's Si-poor limit, so a lone fragment here binds to a face that would probably be partly covered. The film is taken to be this form of the crystal, though it may grow in another, or be amorphous.", "method": "Plane-wave PAW DFT. rev-vdW-DF2 made the structures and vibrations, from starts that learned potentials proposed, and r²SCAN+rVV10, optB88-vdW and RPBE are single points on those structures. optB88-vdW is close kin to rev-vdW-DF2, so their agreement shows little, and RPBE has no dispersion, so it binds large fragments too weakly. A star marks what is adsorbed. Each fragment is alone in its cell on a clean face, where a film that grows is crowded and rough. Energies are electronic, with no zero-point energy unless they say so. The slab is Ti24Si48, with its lowest 36 atoms held, in a cell of 1.11 nm² by 22.5 Å, with a dipole correction. Its k-mesh is 2×2 shifted for structures and 3×3 shifted for energies, which are extrapolated from a Gaussian smearing of 0.2 eV. Each energy had a search for lower electronic states. rev-vdW-DF2's also tested for a magnet, and the other methods have spin only where it found one. Free molecules and solids were relaxed in rev-vdW-DF2 too, in cells and meshes of their own, and each method has one cutoff for them and the slab. Atoms count as bonded within 1.22 times the sum of their covalent radii plus 0.1 Å, and hollows of different stacking aren't told apart. Wavenumbers are with the slab held still, so by the reduced mass the stretch of a bond to one of its atoms is too low, by up to about half where that atom is much the lighter.", "search": "The learned potential PET-MAD relaxed 112 starts, which were made by docking it at random sites. It then tried 64 changes to the lowest. Another learned potential relaxed 144 more starts. DFT relaxed 5 of the proposed structures.", "known_errors": ["Against 9 binding energies of H, O and small molecules on Ru, Rh and Ir, derived from measurements, the mean absolute error was 0.33 eV (29% of the mean size) in rev-vdW-DF2, 0.49 (43%) in r²SCAN+rVV10, 0.33 (29%) in optB88-vdW and 0.29 (25%) in RPBE. In rev-vdW-DF2, all of them were too strong. RPBE's error is mostly that of NH₃ and two alkanes, which it binds too weakly or not at all. In rev-vdW-DF2, 7 differences between them of over 0.2 eV (0.61 on average) were 25% off, and 100% had the right sign. So rev-vdW-DF2 missed our pass mark (0.2 eV and 25%, with differences under 50% off and 85% right in sign). Trends between faces are barely tested. No measured case had a halogen, a precursor or a large ligand, or was on Mo or a compound.", "A random 75 early fragments were searched again, about three times as hard and from another seed. In rev-vdW-DF2 that found a state over 0.1 eV lower (3% of a mean formation energy) in 6 of them, by at most 0.8 eV. The larger ones among them had had about 50 to 65 starts on PET-MAD, where later ones have 112."], "formation_energy_eV": {"reaction": "3 CH4(g) → CH2CHCH* + 4 H2(g)", "rev-vdW-DF2": 2.02, "r²SCAN+rVV10": 2.35, "optB88-vdW": 2.01, "RPBE": 3.13, "range": "1.12 eV, 47% of their mean size (0.34 eV without RPBE)", "signs": "agree"}, "in_rev-vdW-DF2": {"bonded": "C to 1 Si and 2 Ti; H to 1 Ti; C to 1 Ti (×2)", "bonds_to_the_slab_Å": {"C1–Si(s)": [1.88], "C1–Ti(s)": [2.28, 2.36], "H2–Ti(s)": [2.07], "C3–Ti(s)": [2.31], "C5–Ti(s)": [2.45]}, "own_bonds_Å": {"C1–H2": 1.12, "C1–C3": 1.43, "C3–H4": 1.1, "C3–C5": 1.39, "C5–H6": 1.09, "C5–H7": 1.09}, "bader_charge_e": -1.27, "bader_charges_e": {"C1": -1.06, "H2": -0.0, "C3": -0.12, "H4": 0.04, "C5": -0.19, "H6": 0.03, "H7": 0.04}, "work_function_eV": {"clean": 4.38, "with_it": 4.26}, "d_band_centre_of_the_bonded_atoms_when_clean_eV": 1.09, "largest_move_of_a_slab_atom_Å": 0.13, "wavenumbers_cm-1": "104 157 254 268 367 441 579 666 744 791 906 971 1101 1248 1267 1388 1494 2688 2987 3048 3134", "poses_and_their_eV_above_it_on_the_structures_mesh": [["C to 1 Si and 2 Ti; H to 1 Ti; C to 1 Ti (×2)", 0.0], ["C to 1 Si and 2 Ti; H to 1 Ti; C to 1 Ti (×2)", 0.1], ["C to 1 Si and 1 Ti; C to 1 Ti (×2)", 0.34], ["C to 1 Si and 1 Ti; C to 1 Ti; C to 2 Ti", 0.46], ["C to 1 Si and 2 Ti; H to 1 Ti; C to 1 Ti; C to 1 Si and 1 Ti", 0.5]], "structure_Å": "C1 0.00 0.00 1.19; H2 -0.16 -1.09 1.44; C3 -0.72 0.84 2.11; H4 -1.57 0.35 2.61; C5 -0.61 2.21 2.24; H6 0.32 2.73 2.01; H7 -1.31 2.75 2.87; Ti(s) -0.36 -1.35 -0.61; Ti(s) -1.30 1.55 -0.01; Si(s) 1.36 0.53 0.01"}, "run_times": ["a search for a fragment's poses with the learned potential PET-MAD (79 atoms): 505 s on 16 vCPUs (AMD EPYC).", "relaxations with a learned potential, and not DFT (79 atoms): 21 s on one shared H100.", "rev-vdW-DF2 relaxation of a slab, 6 runs (72 to 79 atoms): 31 to 110 s each on 16 vCPUs (AMD EPYC).", "rev-vdW-DF2 single point on a slab, with a search for lower electronic states, 3 runs (72 to 79 atoms): 17 to 378 s each on 16 vCPUs (AMD EPYC, Intel Xeon).", "r²SCAN+rVV10 single point on a slab, with a search for lower electronic states, 2 runs (72 to 79 atoms): 97 to 809 s each on 16 vCPUs (AMD EPYC, Intel Xeon).", "optB88-vdW single point on a slab, with a search for lower electronic states, 2 runs (72 to 79 atoms): 41 to 43 s each on 16 vCPUs (AMD EPYC, Intel Xeon).", "RPBE single point on a slab, with a search for lower electronic states, 2 runs (72 to 79 atoms): 27 to 38 s each on 16 vCPUs (AMD EPYC, Intel Xeon).", "rev-vdW-DF2 force constants of an adsorbate by finite differences in the DFT code, 2 runs (79 atoms): 246 to 273 s each on 16 vCPUs (AMD EPYC)."]}